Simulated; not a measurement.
{"material": "amorphous Ge₃₄Te₅₀S₁₆", "family": "selector and phase-change alloys", "design": {"base": "Te", "second": "Ge", "second_percent": 34, "third": "S", "third_percent": 16, "fourth": null, "fourth_percent": 0}, "nominal_atomic_percent": {"Ge": 34.0, "S": 16.0, "Te": 50.0}, "method": "One cell of this glass, which learned potentials quenched from the melt and DFT then relaxed. One cell's values scatter about the glass's. The melts were cooled under a load, which was chosen to bring six trial glasses near their measured densities. So fast a quench leaves more disorder than a real glass has, and the composition may really crystallise or unmix. VASP then calculated the cells in r²SCAN+rVV10 at one k-point, without spin. A cell counts as relaxed if no force is over 0.15 eV/Å. A learned potential proposes how the ions follow a strain or a field, and directions in which it slides are pinned. That can leave one cell's modulus a fifth too high. The moduli are Voigt's averages, an upper bound. Neighbours are counted within 0.4 Å of the sum of their covalent radii but not across four-membered rings, and their means are over the atoms. The mean bond length averages each kind of bond's median. The formation energy is from the elements' crystals and molecules, whose runs had their own cutoff and k-meshes, with no correction. The electrons' responses are plain r²SCAN's. The spectrum is of independent electrons on a finer mesh, with the empty bands raised by HSE06's shift. Tauc's line is fitted where α is 100,000 to 400,000 per cm. The index is at 1550 nm, from that spectrum alone. The index leaves out the defects' absorption, below the Tauc gap or under 0.25 eV in r²SCAN. A nearly gapless cell's index can be a fifth from the others'.", "check_against_measurements": {"summary": "Against measurements on chalcogenide films and glasses, this method's mean error, and its root-mean-square error in a change, were: density 3% low and 4% (32 cases, and 1 with no value); Young's modulus 14% low and 20% (32 cases); index 7% high and 11% (18 cases); dielectric constant κ 4% high and 24% (8 cases, and 2 with no value); Tauc gap 22% low and 29% (27 cases). Over amorphous materials of all sorts, they were 1% high and 2% for 50 bond lengths, and 1% high and 13% for 53 coordination numbers. Between like materials the Tauc gap did no better than predicting no change. There were too few cases to judge dielectric constant κ. No formation energy or thermal conductivity was compared.", "properties": {"density": {"bar": "met", "least_change_taken_as_resolved": "10%"}, "Young's modulus": {"bar": "missed, with an error in a change of 20%, against a bar of 13% and 44% for predicting no change", "least_change_taken_as_resolved": "22%"}, "refractive index": {"bar": "missed, with an error in a change of 11%, against a bar of 3.5% and 22% for predicting no change", "least_change_taken_as_resolved": "13%"}, "mean bond length": {"bar": "missed, with an error in a change of 2.7% among films, against a bar of 2% and 22% for predicting no change", "least_change_taken_as_resolved": "4%"}, "mean coordination number": {"bar": "missed, with an error in a change of 13% (15% among films), against a bar of 10% and 69% for predicting no change", "least_change_taken_as_resolved": "17%"}}, "failed": {"Tauc gap, between like materials": "an error in a change of 29%, against a bar of 9% and 24% for predicting no change"}}, "atoms_in_the_cell": {"Ge": 34, "S": 16, "Te": 50}, "density_g_per_cm3": 4.855, "youngs_modulus_gpa": 20.689, "mean_coordination": 2.7, "mean_bond_length_angstrom": 2.553, "formation_energy_ev_per_atom": -0.019, "bulk_modulus_gpa": 16.26, "shear_modulus_gpa": 8.032, "failures": [], "structure_from_the_learned_potential": {"cubic_cell_side_angstrom": 14.696, "positions_angstrom": {"Ge": [[10.868, 6.767, 7.367], [8.576, 5.346, 12.527], [9.836, 14.411, 11.909], [11.924, 7.379, 11.139], [13.699, 11.991, 1.039], [3.11, 11.323, 13.936], [6.302, 11.036, 8.362], [1.543, 14.672, 0.491], [11.878, 13.238, 9.14], [2.411, 5.797, 5.859], [14.451, 0.469, 11.59], [4.006, 13.809, 5.907], [0.961, 6.424, 11.069], [11.426, 0.933, 8.839], [11.299, 5.611, 2.897], [7.058, 6.453, 9.063], [5.153, 5.325, 7.91], [6.493, 12.791, 12.521], [13.973, 8.524, 8.822], [10.561, 8.276, 0.976], [2.157, 3.252, 12.57], [5.237, 4.886, 11.689], [14.202, 12.407, 9.616], [12.643, 14.601, 5.708], [6.91, 0.724, 2.966], [3.395, 2.442, 4.044], [9.194, 0.804, 5.144], [14.365, 7.532, 4.913], [1.901, 12.436, 12.063], [8.611, 7.832, 7.679], [3.432, 2.481, 6.502], [9.911, 11.547, 14.64], [4.078, 8.017, 9.608], [0.161, 4.185, 3.734]], "S": [[1.419, 7.619, 6.578], [11.66, 7.793, 2.985], [1.802, 3.93, 7.015], [1.814, 5.708, 3.659], [12.211, 9.362, 10.167], [6.088, 7.714, 10.665], [1.155, 2.147, 3.709], [7.563, 2.249, 4.492], [3.368, 5.948, 9.097], [4.644, 5.862, 5.771], [10.523, 12.562, 10.789], [6.635, 5.332, 13.58], [0.726, 14.289, 9.538], [2.505, 0.457, 6.894], [1.786, 14.6, 12.789], [14.509, 11.67, 11.747]], "Te": [[3.136, 13.04, 9.869], [13.584, 14.498, 0.486], [10.319, 4.063, 13.988], [9.333, 10.415, 2.192], [11.393, 1.258, 3.856], [13.706, 6.868, 12.92], [12.382, 8.715, 6.558], [13.264, 4.316, 1.69], [8.246, 10.876, 12.709], [1.373, 10.846, 1.148], [7.961, 8.129, 5.209], [9.067, 4.949, 1.676], [7.175, 1.371, 0.482], [4.439, 2.14, 12.004], [0.38, 2.996, 10.751], [0.334, 10.837, 7.821], [2.787, 5.727, 13.048], [6.154, 13.479, 7.351], [4.571, 2.492, 0.413], [2.737, 11.698, 5.166], [13.04, 11.505, 3.549], [8.176, 4.333, 10.111], [6.61, 9.318, 0.351], [4.249, 9.002, 13.537], [13.395, 1.757, 7.412], [10.68, 4.84, 5.436], [4.666, 9.267, 7.393], [5.869, 7.405, 2.201], [4.846, 4.062, 2.758], [12.218, 10.348, 14.219], [13.635, 5.03, 5.88], [5.489, 2.768, 8.045], [11.079, 1.915, 11.232], [11.198, 12.597, 6.694], [10.075, 14.128, 14.534], [14.693, 13.501, 4.486], [5.227, 10.884, 4.128], [9.489, 7.745, 11.995], [4.297, 0.05, 3.359], [4.88, 13.17, 14.55], [5.216, 11.228, 10.786], [7.871, 5.402, 4.848], [3.74, 8.696, 3.313], [8.82, 10.249, 8.611], [7.343, 0.238, 11.345], [2.105, 8.962, 10.97], [8.255, 13.4, 3.855], [1.348, 2.686, 0.304], [9.102, 1.359, 7.705], [12.092, 5.475, 9.289]]}}, "structure_relaxed_by_dft": {"cubic_cell_side_angstrom": 14.739, "positions_angstrom": {"Ge": [[10.855, 6.875, 7.36], [8.575, 5.294, 12.615], [9.844, 14.425, 11.871], [11.885, 7.413, 11.161], [13.781, 12.022, 0.977], [3.156, 11.301, 13.915], [6.3, 11.052, 8.357], [1.554, 14.672, 0.483], [11.925, 13.323, 9.137], [2.445, 5.821, 5.932], [14.408, 0.332, 11.693], [4.0, 13.909, 5.83], [1.007, 6.454, 11.108], [11.457, 0.964, 8.821], [11.326, 5.614, 2.971], [7.095, 6.493, 9.088], [5.203, 5.347, 7.946], [6.515, 12.808, 12.502], [13.962, 8.548, 8.913], [10.707, 8.308, 1.033], [2.104, 3.222, 12.65], [5.226, 4.849, 11.749], [14.232, 12.439, 9.594], [12.709, 14.678, 5.664], [6.909, 0.612, 2.998], [3.405, 2.524, 4.11], [9.203, 0.827, 5.189], [14.461, 7.579, 4.971], [1.918, 12.426, 12.051], [8.591, 7.889, 7.663], [3.454, 2.506, 6.556], [10.005, 11.511, 14.573], [4.117, 8.021, 9.649], [0.163, 4.257, 3.824]], "S": [[1.447, 7.627, 6.678], [11.598, 7.813, 3.144], [1.795, 3.957, 7.049], [1.844, 5.757, 3.728], [12.124, 9.407, 10.193], [6.123, 7.734, 10.712], [1.149, 2.223, 3.785], [7.515, 2.181, 4.501], [3.392, 5.957, 9.13], [4.675, 5.887, 5.802], [10.554, 12.588, 10.758], [6.636, 5.256, 13.663], [0.738, 14.308, 9.551], [2.513, 0.474, 6.902], [1.762, 14.595, 12.809], [14.534, 11.688, 11.723]], "Te": [[3.121, 13.123, 9.836], [13.621, 14.544, 0.45], [10.336, 3.995, 14.058], [9.416, 10.458, 2.126], [11.39, 1.321, 3.863], [13.735, 6.909, 12.897], [12.466, 8.773, 6.595], [13.341, 4.378, 1.751], [8.286, 10.9, 12.646], [1.469, 10.986, 1.163], [7.904, 8.169, 5.174], [9.096, 4.91, 1.724], [7.238, 1.325, 0.546], [4.35, 2.15, 11.97], [0.112, 2.97, 11.065], [0.342, 10.827, 7.838], [2.785, 5.685, 13.135], [6.117, 13.498, 7.319], [4.65, 2.501, 0.517], [2.732, 11.779, 5.127], [13.209, 11.526, 3.522], [8.198, 4.342, 10.156], [6.702, 9.347, 0.23], [4.36, 8.998, 13.494], [13.493, 1.719, 7.443], [10.664, 4.846, 5.501], [4.629, 9.289, 7.416], [5.984, 7.508, 2.202], [4.834, 4.153, 2.773], [12.353, 10.29, 14.229], [13.663, 5.101, 5.955], [5.527, 2.772, 8.078], [11.094, 1.908, 11.228], [11.242, 12.701, 6.665], [10.112, 14.1, 14.473], [0.042, 13.578, 4.444], [5.302, 10.987, 4.268], [9.497, 7.726, 12.163], [4.221, 0.135, 3.297], [4.92, 13.167, 14.546], [5.187, 11.269, 10.769], [7.89, 5.431, 4.843], [3.87, 8.792, 3.312], [8.832, 10.286, 8.643], [7.358, 0.209, 11.303], [2.107, 8.967, 10.959], [8.324, 13.395, 3.974], [1.407, 2.672, 0.36], [9.145, 1.468, 7.722], [12.013, 5.525, 9.302]]}}, "run_times": ["melt and quench on a learned NEP in LAMMPS, and an anneal on PET-MAD-S 1.6, 6 runs (100 atoms): 845 to 1,096 s each on 4 vCPUs (AMD EPYC).", "r²SCAN+rVV10 relaxation in VASP, 6 runs (100 atoms): 589 to 1,373 s each on 16 vCPUs (AMD EPYC).", "r²SCAN response to a field in VASP, 4 runs (100 atoms): 1,687 to 5,122 s each on 16 vCPUs (AMD EPYC, Intel Xeon).", "r²SCAN+rVV10 force constants in VASP, 4 runs (100 atoms): 483 to 749 s each on 16 vCPUs (AMD EPYC, Intel Xeon).", "r²SCAN+rVV10 elastic constants in VASP, 6 runs (100 atoms): 677 to 1,583 s each on 16 vCPUs (AMD EPYC, Intel Xeon).", "HSE06 levels in VASP, 4 runs (100 atoms): 136 to 255 s each on 16 vCPUs (AMD EPYC).", "r²SCAN optical spectrum in VASP, 4 runs (100 atoms): 553 to 1,077 s each on 16 vCPUs (AMD EPYC)."]}